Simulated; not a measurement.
{"material": "Fm-3m Ir(100) on P6₃/mmc RhTe(10-10)", "family": "joints between two conductors", "design": {"substrate": "RhTe", "film": "Ir", "fit": 1}, "method": "One abrupt interface between two stoichiometric slabs in vacuum, at 0 K, with the film strained to the substrate. Indices are on the axes of each space group's standard setting. Each crystal was relaxed beforehand in r²SCAN+rVV10 in VASP. The learned potential PET-MAD ranked its faces and endings, and with D3 chose the arrangement, and but for magnetic metals and some other magnets set the film's thinning and inner displacements and each slab's far face, which DFT holds as they are. r²SCAN+rVV10 in our DFT code (PAW, 480 eV, dipole correction) relaxed up to 6 Å on each side of the interface, and the same atoms of each slab alone, for up to three pairs of endings. The values are those of the pair with the highest work of separation less the cost of its two cuts, which is the potential's less what the bare slabs gain in DFT.", "check_against_measurements": {"summary": "The works were compared with published values for 30 pairs. The 6 pairs of solid elements, whose values rest on estimated surface energies, were 0.27 J/m² off (root mean square), but the 24 of a metal on a carbide, nitride or boride, mostly measured as liquid drops and then raised by 28% (the median by which the solid metals' calculated surface energies exceed their liquids' measured surface tensions), were 1.3 J/m² too high on average, and their differences hardly beat predicting none (1.15 against 1.26 J/m²). The work functions of 41 faces, nearly all of elements, were 0.31 eV off, and 0.11 eV too low on average. Works between other compounds, and the distance, are unchecked. About a fifth of the library was added after this comparison: most of its magnets, ordered alloys and semimetals, every crystal of over 24 atoms, and those with Pr, Nd or a noble gas.", "properties": {"work of separation": {"bar": "missed, with an error in a change of 1.18 J/m², against a bar of 0.45 and 1.44 for predicting no change", "least_change_taken_as_resolved": "1.45 J/m²"}, "contact potential": {"bar": "missed, with an error in a change of 0.41 eV, against a bar of 0.30 and 0.82 for predicting no change", "least_change_taken_as_resolved": "0.45 eV"}}}, "warnings": ["Nothing tests how far the two crystals would react in time, or whether this interface could be grown. Other faces, endings or oxygen contents can give very different values."], "caution": "Some of these results are doubtful; see the notes after them.", "substrate": {"formula": "RhTe", "space_group": "P6_3/mmc", "lattice_lengths_A": [4.006, 4.006, 5.693], "face": "(10-10)", "cells_in_the_ending": 1, "outer_planes_before_relaxing": "Te, Rh₂ at 1.2 Å, Te at 2.3 Å", "on_the_relaxed_bare_face": "each element's outermost atom lies at a depth of 0.0 Å for Te and 1.2 Å for Rh", "bare_work_function_eV": 4.8}, "film": {"formula": "Ir", "space_group": "Fm-3m", "lattice_lengths_A": [3.833, 3.833, 3.833], "face": "(100)", "cells_in_the_ending": 1, "outer_planes_before_relaxing": "Ir, Ir at 1.9 Å", "note": "The lattice lengths are the unstrained crystal's, and the bare levels the strained film's.", "bare_work_function_eV": 5.71}, "fit": "6 cells of Ir(100) on 2 of RhTe(10-10), with [001] along [1-210], in 45.6 Å² and 74 atoms; the film is strained by +4.5% and −1.0% in the plane and −1.0% along its normal", "values": {"work_of_separation_J_per_m2": 2.88, "shortest_distance_across_A": 2.46, "contact_potential_eV": 0.91}, "standard_errors": {}, "definitions": {"work_of_separation_J_per_m2": "The energy to part the interface into two relaxed slabs, with the film still strained.", "shortest_distance_across_A": "The shortest distance between an atom of the substrate and one of the film.", "contact_potential_eV": "The film's work function less the substrate's, on the bare faces that join."}, "search": ["the learned potential PET-MAD, with D3's dispersion, relaxed 32 placings, and has a work of separation of 2.74 J/m² for this one", "RhTe ends, before relaxing and in one cell of its face, in Te, Rh₂ at 1.2 Å, Te at 2.3 Å"], "other_endings": [], "bonding": "shortest distance across 2.46 Å (Ir–Te, the film's atom first); contacts within 1.17 times their covalent radii and 0.7 Å of both atoms' shortest: Ir–Te 13.2 per nm² at 2.46–3.14 Å, Ir–Rh 21.9 per nm² at 2.64–3.28 Å", "structure": {"cell_A": [[4.006, 0.0, 0.0], [0.0, 11.387, 0.0], [0.0, 0.0, 40.32]], "symbols": "Te Rh Rh Te Te Rh Rh Te Te Rh Rh Te Te Rh Rh Te Te Rh Rh Te Te Rh Rh Te Te Rh Rh Te Te Rh Rh Te Ir Ir Ir Ir Ir Ir Ir Ir Ir Ir Ir Ir Ir Ir Ir Ir Ir Ir Ir Ir Ir Ir Ir Ir Ir Ir Ir Ir Ir Ir Ir Ir Ir Ir Ir Ir Ir Ir Ir Ir Ir Ir", "substrate_atoms": 32, "positions_from_the_learned_potential_A": [[4.0, 1.42, 7.31], [2.0, 0.05, 8.55], [2.0, 2.79, 8.55], [4.0, 4.27, 9.51], [2.0, 1.42, 10.78], [4.01, 11.38, 11.86], [0.0, 2.85, 11.86], [2.0, 4.27, 13.04], [0.0, 1.42, 14.19], [2.04, 11.38, 15.32], [1.97, 2.84, 15.38], [3.97, 4.27, 16.49], [1.94, 1.46, 17.69], [3.96, 0.01, 18.61], [3.26, 2.33, 19.82], [1.29, 4.25, 19.75], [4.0, 7.11, 7.31], [2.0, 5.74, 8.55], [2.0, 8.49, 8.55], [4.0, 9.96, 9.51], [2.0, 7.12, 10.78], [4.01, 5.69, 11.86], [0.0, 8.54, 11.86], [2.0, 9.96, 13.04], [0.0, 7.12, 14.19], [1.97, 5.7, 15.4], [2.04, 8.54, 15.31], [0.02, 9.95, 16.39], [1.93, 7.06, 17.71], [3.26, 6.17, 19.82], [3.94, 8.52, 18.62], [1.99, 9.97, 19.54], [1.28, 9.93, 33.01], [3.28, 9.93, 31.21], [1.28, 9.93, 29.31], [3.28, 9.94, 27.39], [1.27, 9.94, 25.51], [3.29, 9.94, 23.6], [1.27, 9.93, 21.9], [1.28, 2.34, 33.01], [3.28, 2.34, 31.21], [1.28, 2.34, 29.31], [3.28, 2.34, 27.39], [1.29, 2.36, 25.49], [3.3, 2.33, 23.57], [1.27, 2.31, 21.69], [3.29, 0.44, 33.01], [1.28, 0.45, 31.21], [3.28, 0.45, 29.31], [1.28, 0.45, 27.39], [3.28, 0.45, 25.51], [1.29, 0.47, 23.61], [3.31, 0.46, 21.71], [1.28, 6.14, 33.01], [3.28, 6.14, 31.21], [1.28, 6.14, 29.31], [3.28, 6.14, 27.39], [1.29, 6.12, 25.49], [3.3, 6.15, 23.58], [1.27, 6.17, 21.69], [3.29, 4.24, 33.01], [1.28, 4.24, 31.21], [3.28, 4.24, 29.31], [1.28, 4.24, 27.39], [3.29, 4.24, 25.47], [1.29, 4.24, 23.58], [3.28, 4.24, 21.72], [3.29, 8.04, 33.01], [1.28, 8.04, 31.21], [3.28, 8.04, 29.31], [1.28, 8.04, 27.39], [3.28, 8.03, 25.51], [1.3, 8.01, 23.61], [3.31, 8.03, 21.72]], "relaxed_positions_A": [[4.0, 1.42, 7.31], [2.0, 0.05, 8.55], [2.0, 2.79, 8.55], [4.0, 4.27, 9.51], [2.0, 1.42, 10.78], [4.01, 11.38, 11.86], [0.0, 2.85, 11.86], [2.0, 4.27, 13.04], [0.0, 1.42, 14.19], [2.04, 11.37, 15.32], [1.99, 2.84, 15.37], [3.98, 4.27, 16.49], [1.96, 1.48, 17.7], [3.98, -0.0, 18.57], [3.25, 2.3, 19.85], [1.29, 4.25, 19.82], [4.0, 7.11, 7.31], [2.0, 5.74, 8.55], [2.0, 8.49, 8.55], [4.0, 9.96, 9.51], [2.0, 7.12, 10.78], [4.01, 5.69, 11.86], [0.0, 8.54, 11.86], [2.0, 9.96, 13.04], [0.0, 7.12, 14.19], [1.99, 5.7, 15.37], [2.03, 8.55, 15.32], [0.02, 9.96, 16.38], [1.95, 7.05, 17.72], [3.25, 6.21, 19.85], [3.97, 8.53, 18.58], [2.01, 9.97, 19.57], [1.27, 9.94, 33.02], [3.27, 9.94, 31.23], [1.26, 9.94, 29.32], [3.26, 9.94, 27.41], [1.26, 9.94, 25.53], [3.27, 9.94, 23.62], [1.23, 9.94, 21.91], [1.27, 2.35, 33.02], [3.27, 2.35, 31.23], [1.26, 2.35, 29.32], [3.26, 2.35, 27.41], [1.27, 2.37, 25.52], [3.27, 2.34, 23.61], [1.24, 2.31, 21.72], [3.27, 0.45, 33.02], [1.26, 0.45, 31.23], [3.27, 0.45, 29.32], [1.26, 0.45, 27.41], [3.27, 0.46, 25.53], [1.27, 0.47, 23.62], [3.28, 0.45, 21.75], [1.27, 6.15, 33.02], [3.27, 6.15, 31.23], [1.26, 6.15, 29.32], [3.26, 6.15, 27.41], [1.27, 6.13, 25.52], [3.27, 6.16, 23.61], [1.24, 6.19, 21.72], [3.27, 4.25, 33.02], [1.26, 4.25, 31.23], [3.27, 4.25, 29.32], [1.26, 4.25, 27.41], [3.27, 4.25, 25.5], [1.25, 4.25, 23.6], [3.27, 4.25, 21.78], [3.27, 8.04, 33.02], [1.26, 8.04, 31.23], [3.27, 8.04, 29.32], [1.26, 8.04, 27.41], [3.27, 8.04, 25.53], [1.27, 8.03, 23.63], [3.28, 8.05, 21.75]], "largest_force_eV_per_A": 0.018}, "notes_on_the_results": {"warnings": ["The joined cell has rearranged, moving an atom of Rh in RhTe by 1.4 Å, and another search could end elsewhere."]}, "run_times": ["structure search with the learned potential PET-MAD and D3 (74 atoms): 159 s on 16 vCPUs (AMD EPYC).", "r²SCAN+rVV10 relaxation of a slab in our DFT code, 3 runs (32 to 74 atoms): 53 to 207 s each on 16 vCPUs (Intel Xeon).", "r²SCAN+rVV10 single point of a slab in our DFT code, 3 runs (32 to 74 atoms): 57 to 340 s each on 16 vCPUs (Intel Xeon)."]}